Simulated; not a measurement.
{"formula": "LiCu2BP2O8(OH)2", "space_group": "P2_12_12_1", "property": "refractive index and optical absorption", "method": {"name": "r²SCAN by independent particles, moved to HSE06's gap, without excitons, local fields, phonons or spin–orbit coupling", "program": "dft", "known_error": "We have no test on magnets, and in our tests on 54 other crystals with direct gaps over 1.2 eV, it missed the refractive index measured below the gap by 3% on average."}, "notes": ["The onsets share the error of HSE06's gap. In our tests on nine magnetic oxides of copper, HSE06's gap was always wider than the measured one, by 1.4 eV on average.", "Coordinates of k are in the reciprocal axes of the conventional cell.", "The remaining notes are on the crystal's structure and ground state.", "r²SCAN can choose the wrong magnetic order, or give one to a crystal that really has none."], "caution": "Some of these results are doubtful; see the notes after them.", "structure": {"cell": {"a": 5.323, "b": 7.923, "c": 17.457}, "sites": [["Li", "4a", 0.2382, 0.1303, 0.4525], ["Cu", "4a", 0.0347, 0.8234, 0.1573], ["Cu", "4a", 0.0554, 0.163, 0.0181], ["H", "4a", 0.0501, 0.1343, 0.1785], ["H", "4a", 0.1114, 0.1633, 0.7594], ["B", "4a", 0.219, 0.4156, 0.7654], ["P", "4a", 0.0643, 0.4944, 0.908], ["P", "4a", 0.2436, 0.5395, 0.6196], ["O", "4a", 0.0107, 0.5196, 0.5685], ["O", "4a", 0.0246, 0.4327, 0.8239], ["O", "4a", 0.0273, 0.5404, 0.2932], ["O", "4a", 0.0691, 0.6052, 0.1074], ["O", "4a", 0.1306, 0.289, 0.1086], ["O", "4a", 0.1494, 0.5364, 0.7047], ["O", "4a", 0.1913, 0.3508, 0.9528], ["O", "4a", 0.1931, 0.0361, 0.5581], ["O", "4a", 0.2266, 0.2437, 0.7358], ["O", "4a", 0.2367, 0.6499, 0.9076]], "relaxed_in": "r²SCAN", "starting_structure": "a measured one from the Crystallography Open Database"}, "values": {"refractive_index_at_long_wavelengths": 1.64, "electronic_permittivity": 2.7, "refractive_index_at_589_nm": 1.67, "refractive_index_at_589_nm_by_polarisation": {"along a": 1.66, "along b": 1.68, "along c": 1.65}, "birefringence_at_long_wavelengths": 0.024, "birefringence_at_589_nm": 0.027, "abbe_number": 38, "onset_of_direct_absorption_at_1_per_μm_eV": 4.15, "onset_above_band_gap_eV": 0.07, "onset_of_direct_absorption_at_10_per_μm_eV": 4.16, "direct_absorption_at_589_nm_per_μm": 0, "efficiency_of_an_ideal_solar_cell_0.5_μm_thick_by_direct_absorption_percent": 0.0}, "ground_state": {"method": "r²SCAN", "program": "dft", "energy_above_hull_meV_per_atom": 0, "magnetic_order": "antiferromagnetic"}, "notes_on_the_results": {"notes": ["Every transition is moved up by 2.50 eV, which makes the least direct gap 4.15 eV, as in HSE06. The band gap in HSE06 is 4.09 eV, and without phonons nothing is absorbed between the two.", "The transition across r²SCAN's least direct gap, at the zone-boundary point k = (0.5, 0, 0.5), is weak: its Kane energy 2|p|²/m is 0.05 eV, as a mean over polarisations (0.15 along a, 0.00 along b and 0.00 along c). Several states lie at each end, and the Kane energy is summed over those at one end. No transition at that point up to 3.0 eV higher has a mean Kane energy of 1 eV. But absorption is strong just above that gap, so the transition across the least direct gap doesn't describe the edge.", "The polarisations' onsets lie close together: their spread, from where one reaches 1 per μm to where all do, is 0.01 eV.", "Up to 11 eV, the mean ε₂, smoothed by 0.1 eV, has peaks of 0.64 at 4.3 eV, 0.98 at 5.7 eV, 1.0 at 6.5 eV and 0.61 at 8.5 eV.", "The shift exceeds the gap that it corrects, so the strength of the absorption near the edge is uncertain. Where that absorption is strong, the index is uncertain too, even at long wavelengths. In a magnet one shift for all transitions is crude, and those within an ion's own shell, which colour many such crystals, are missing.", "The remaining notes are on the crystal's structure and ground state.", "In rougher runs, whose k-points may differ, another magnetic order lies only 1.8 meV per Cu above the one that is given, and has a gap in r²SCAN that is about 0.3 eV narrower.", "Without a U, the gap in r²SCAN of a compound with moments on an open d shell can be several times too narrow."]}, "run_times": {"this_property": ["HSE06 single point with band energies (72 atoms, 12 k-points, bands at 6 k-points, spin-polarised): 2.0 min on 32 vCPUs (AMD EPYC).", "r²SCAN single point with independent-particle optics (72 atoms, 64 k-points, 408 bands, k·p interpolation between the k-points, spin-polarised): 5.9 min on 16 vCPUs (AMD EPYC).", "r²SCAN single point with independent-particle optics (72 atoms, 64 k-points, 1 k-point for the optics, 94 empty bands, spin-polarised): 5.0 min on 16 vCPUs (AMD EPYC).", "Together these used 4.0 vCPU-hours."]}}